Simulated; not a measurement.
{"formula": "KPdZrF7", "space_group": "Pnna", "property": "Bader charges", "method": {"name": "r²SCAN, with Bader's analysis of the density", "program": "our DFT code", "known_error": "In our tests on over 100 crystals, our DFT code's and VASP's mean charges of an element differed by 0.01 e in the median, and by about 0.3 e at most, in perchlorates, where our DFT code's match a calculation with all the electrons."}, "notes": ["A Bader charge is not an oxidation state: in a salt it's usually smaller, and in an alloy it also counts how the atoms share the space.", "Our own script averages the atoms' charges, and gives any maximum of the density on a bond between two like atoms of a non-metal or metalloid to those atoms.", "The remaining notes are on the crystal's structure and ground state.", "r²SCAN can choose the wrong magnetic order, or give one to a crystal that really has none."], "caution": "The crystal's structure or ground state is in some doubt; see the notes after the results.", "structure": {"cell": {"a": 11.458, "b": 7.946, "c": 6.34}, "sites": [["K", "4c", 0.25, 0, 0.228], ["Pd", "4d", 0.5983, 0.25, 0.25], ["Zr", "4d", 0.9069, 0.25, 0.25], ["F", "4d", 0.0814, 0.25, 0.25], ["F", "8e", 0.0467, 0.6729, 0.0534], ["F", "8e", 0.1064, 0.511, 0.6374], ["F", "8e", 0.2459, 0.7024, 0.9344]], "relaxed_in": "r²SCAN", "starting_structure": "a calculated one from the Materials Project"}, "values": {"mean_charges_e": {"K": 0.92, "Pd": 1.36, "Zr": 2.88, "F": -0.74}, "mean_basin_volumes_Å3": {"K": 19.6, "Pd": 14.9, "Zr": 9.6, "F": 14.3}}, "ground_state": {"method": "r²SCAN", "program": "our DFT code", "energy_above_hull_meV_per_atom": 20, "magnetic_order": "antiferromagnetic"}, "notes_on_the_results": {"notes": ["The remaining notes are on the crystal's structure and ground state.", "Without a U, the gap in r²SCAN of a compound with moments on an open d shell can be several times too narrow."]}, "run_times": {"this_property": ["Our DFT code, r²SCAN single point with Bader charges (80 atoms, 36 k-points, spin-polarised): 2.2 min on 16 vCPUs (AMD EPYC)."]}}